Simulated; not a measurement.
{"formula": "MnV2O4", "space_group": "I4_1/a", "property": "refractive index and optical absorption", "method": {"name": "r²SCAN+U by independent particles, moved to HSE06's gap, without excitons, local fields, phonons or spin–orbit coupling", "program": "dft", "known_error": "We have no test on magnets, and in our tests on 54 other crystals with direct gaps over 1.2 eV, it missed the refractive index measured below the gap by 3% on average."}, "notes": ["The onsets share the error of HSE06's gap. In our tests on 44 magnetic insulators of 3d metals, HSE06 missed the measured gap, mostly an edge of absorption, by 0.7 eV on average, and was usually too wide.", "Coordinates of k are in the reciprocal axes of the conventional cell.", "The remaining notes are on the crystal's structure and ground state.", "In our tests on oxides, the gap in r²SCAN with a U missed measured ones by 0.5 eV on average, and was about as often too wide as too narrow.", "r²SCAN+U can choose the wrong magnetic order, or give one to a crystal that really has none.", "With a U, an order of the d orbitals can distort a crystal far more than it really does."], "caution": "Some of these results are doubtful; see the notes after them.", "structure": {"origin_choice": 2, "cell": {"a": 6.107, "c": 8.327}, "sites": [["Mn", "4a", 0, 0.25, 0.125], ["V", "8d", 0, 0, 0.5], ["O", "16f", 0.0083, 0.0287, 0.7401]], "relaxed_in": "r²SCAN+U (U = 1.7 eV on Mn and 1 eV on V)", "starting_structure": "a measured one from the Crystallography Open Database"}, "values": {"refractive_index_at_long_wavelengths": 2.15, "electronic_permittivity": 4.61, "refractive_index_at_589_nm": 2.26, "refractive_index_at_589_nm_by_polarisation": {"across c": 2.22, "along c": 2.34}, "birefringence_at_long_wavelengths": 0.082, "birefringence_at_589_nm": 0.114, "abbe_number": 8.9, "onset_of_direct_absorption_at_1_per_μm_eV": 2.86, "onset_above_band_gap_eV": 0.07, "onset_of_direct_absorption_at_10_per_μm_eV": 2.92, "direct_absorption_at_589_nm_per_μm": 0, "efficiency_of_an_ideal_solar_cell_0.5_μm_thick_by_direct_absorption_percent": 6.1}, "ground_state": {"method": "r²SCAN+U", "program": "dft", "energy_above_hull_meV_per_atom": 0, "magnetic_order": "ferrimagnetic"}, "notes_on_the_results": {"notes": ["Every transition is moved up by 1.48 eV, which makes the least direct gap 2.86 eV, as in HSE06. The band gap in HSE06 is 2.79 eV, and without phonons nothing is absorbed between the two. The spectrum's run in the DFT code moved the transitions up by 1.25 eV, and our own script moved them from there to HSE06's direct gap, keeping their dipoles and finding the change in ε₁ by the Kramers–Kronig relation.", "The transition across r²SCAN+U's least direct gap, at a point near k = (0, 0, 0.7), is weak: its Kane energy 2|p|²/m is 0.06 eV, as a mean over polarisations (0.10 across c and 0.00 along c). That is summed over the 2 transitions within about 0.03 eV of the lowest. No transition at that point up to 3.0 eV higher has a mean Kane energy of 1 eV. But absorption is strong just above that gap, so the transition across the least direct gap doesn't describe the edge.", "The polarisations' onsets lie close together: their spread, from where one reaches 1 per μm to where all do, is 0.03 eV.", "Up to 10 eV, the mean ε₂, smoothed, has peaks of 2.7 at 3.5 eV, 5.4 at 8.0 eV and 6.3 at 9.9 eV.", "The mean indices, the absorption, its onsets and the efficiency are from n and k averaged over the three principal polarisations, whose permittivities are the eigenvalues of the complex tensor. The electronic permittivity is the mean of those eigenvalues in the static limit, and so needn't be the mean index squared.", "Sunlight (AM1.5G) offers 3.1 mA/cm² above the band gap of 2.79 eV, of which a film 500 nm thick on a mirror, with no reflection at its front, absorbs 2.7. With only the radiative loss of a perfect absorber with that gap, a film's efficiency would be 6.1%. That is as uncertain as the absorption near the edge.", "The shift exceeds the gap that it corrects, so the strength of the absorption near the edge is uncertain. Where that absorption is strong, the index is uncertain too, even at long wavelengths. In a magnet one shift for all transitions is crude, and those within an ion's own shell, which colour many such crystals, are missing.", "The remaining notes are on the crystal's structure and ground state.", "The crystal's relaxation began in space group Fd-3m with 14 atoms in the primitive cell, and didn't keep that symmetry."]}, "run_times": {"this_property": ["HSE06 single point with band energies, 2 runs (14 atoms, 4×4×4 k-mesh, bands at 2 k-points, spin-polarised): 1.9 to 3.3 min each on 16 vCPUs.", "PBEsol+U single point (14 atoms, 16 k-points, spin-polarised): 14 s on 4 vCPUs (Intel Xeon).", "PBEsol+U single point (14 atoms, 16 k-points, spin-polarised): 5 s on 16 vCPUs (Intel Xeon).", "PBEsol+U search for the lowest filling of the orbitals (14 atoms, 16 k-points, spin-polarised, light settings): 2.2 min on 4 vCPUs (Intel Xeon).", "r²SCAN+U single point with independent-particle optics, 2 runs (14 atoms, 294 k-points, spin-polarised): 1.9 min (1 k-point for the optics, 48 empty bands) and 15 min (67 empty bands) on 16 vCPUs (AMD EPYC).", "Together these used 6.1 vCPU-hours.", "Of these, the runs added for a hybrid functional used 95 vCPU-minutes.", "Of these, the runs added for an absorption spectrum used 4.5 vCPU-hours."]}}